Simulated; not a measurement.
{"property": "hyperfine couplings of a paramagnetic defect, as ESR and ENDOR would see them", "host": "polar orthorhombic HfO₂", "formula": "HfO2", "defect": "La on a site of Hf next to an interstitial H", "symbol": "La_Hf–H_i", "charge": 1, "spin_S": "1/2", "method": "Every coupling is calculated by DFT, and not measured, in the plane-wave PAW program VASP 6.6.1 (a patched build), with the tensors as in Szász, Hornos, Marsman and Gali (Phys. Rev. B 88, 075202). Each is under its method's name: the screened hybrid HSE06; DD-PBE0, an unscreened hybrid with a share of 1/ε∞ = 0.212 of exact exchange (with ε∞ from r²SCAN in our DFT code); the meta-GGA r²SCAN; or the GGA PBEsol. With less exact exchange a trapped carrier tends to spread further. The cell has 144 sites, on r²SCAN's lattice from our DFT code, with the Γ point alone, a cutoff of 400 eV and the PAW files H, Hf_sv, La_GW and O. The starting structure and the spin came from an earlier search over sites, shapes and spins, in r²SCAN and HSE06 in our DFT code. HSE06 relaxed it at that spin, aiming at forces under 0.05 eV/Å. Each method was then made self-consistent at that one structure and spin, from HSE06's orbitals. The contact term includes VASP's perturbative term for the core's polarisation at O, which VASP finds with a GGA's potential in every method. It leaves out the frozen core's polarisation at Hf and La. No quadrupole coupling is given for La and Hf, as the field gradient there depends too much on the PAW file or on spin–orbit coupling. The calculation is scalar-relativistic, with no spin–orbit coupling, and so has no g shift and no orbital term. It has no vibrations either. Nuclear spins, moments and abundances are from EasySpin's table, after Stone (IAEA INDC(NDS)-0658 and 0650).", "lab_check": "For nuclei other than transition-metal guests' own, the method passed its check against 73 measured couplings of 45 centres: HSE06's median error in a coupling's size was 7%, with 65 within 30%. DD-PBE0's was 7%, r²SCAN's 10% and PBEsol's 19%. HSE06's median error in 16 measured quadrupole couplings' sizes was 8%, and 58 of 71 centres had the point group of their source's model. Signs weren't checked, and many of the measured values were read from abstracts or from others' tables. Another 8 measured centres have no finished calculation.", "known_error": "In tests in HSE06 on a few centres, the largest coupling of the atom with the most spin changed by up to 7% in a cell twice as large (5 centres, in SiC, AlN, Si₃N₄ and HfO₂), by up to 3% with a higher cutoff and finer grids (9 centres), and by under 1% when relaxed further (10). In the first two of those tests, weaker couplings changed by up to 11% and 6%. All of those were at the Γ point. For five more centres in smaller cells of InGaZnO₄, In₂O₃ and ZnO, three of them at a mean-value point, the higher cutoff and finer grids changed none by over 4%. In narrower gaps the spin reaches further, and the errors are larger: for Se⁺ in Si, in PBEsol, 512 sites on a mesh changed the nearest Si's coupling by about 20%, and a weaker one by over a factor of two. Each PAW file was tested on a few small radicals or free ions, against all-electron X2C in PySCF in the same functional, with the coupling's operator by our own code. Each isotope below has VASP's error in a for the worst test with s-like spin, and for the worst with pure p or d spin, whose a comes from polarisation alone, where there was such a test. Those errors are percentages of the all-electron HSE06 value, and a positive one lies on the side away from zero. With p or d spin, much of r²SCAN's and PBEsol's difference from HSE06 in a is this error in the core's treatment, so b and the atoms' spins compare the functionals more fairly. The field gradients weren't tested in that way. Quadrupole couplings of B, Zn, Ga, Ge and In may be somewhat off. Searching 61 defects again, with three times the random moves, found a lower state at 7 of their 183 stable charges (4%).", "definitions": "Couplings are for H = S·A·I, with the state's whole spin S, and include the sign of the isotope's magnetic moment. The isotropic part a is the contact term. The axial part b is half of the dipolar principal value of largest size, so an axial tensor has a + 2b along its axis and a − b across it. At g = 2, 28.0 MHz splits a line by 1 mT. Vzz is the electric field gradient's principal value of largest size, and η is |Vxx − Vyy|/|Vzz|. In the methods other than HSE06, b and Vzz are from the principal values whose axes lie nearest to HSE06's. An atom's spin is the net spin, in electrons, of all the space that is nearer to it than to any other atom, so a vacancy's is shared among its neighbours. The parts by angular momentum are those within its PAW sphere, which misses much of a diffuse orbital and can take in some of a neighbour's. Places are in Å from the defect's middle. They and the axes are in the Cartesian frame of the primitive cell below. A small v is a vacancy.", "notes": ["The search met a lower state, at this charge or another, in which the host had rearranged further or another defect had formed. That state wasn't taken as a start.", "In the search for starts this host's cell held electrons even around isovalent Zr, so a weakly held electron may be partly the host's own."], "structure_in_HSE06": {"in_words": "One La lies on a 7-fold site of Hf, with 8 O at 2.25 to 2.91 Å and 1 H at 2.87 Å. One H lies between the sites, with 1 O at 0.97 Å. Those two atoms are 2.87 Å apart.", "atoms_as_element_x_y_z_spin": ["La 1.41 -0.18 0.19 0.03", "H -1.41 0.18 -0.19 0.00", "O -0.72 0.74 -0.57 0.00", "O -2.43 -1.20 -1.11 0.00", "O -3.17 1.46 -0.52 0.00", "O 2.77 -1.39 1.51 0.00", "O 2.13 1.86 -0.62 0.52", "O 0.64 0.76 2.22 0.00", "O 2.95 -1.40 -1.19 0.00", "Hf -1.06 -0.36 -2.50 0.00", "Hf -1.47 2.57 0.18 0.00", "O -0.02 -1.66 1.47 0.02", "O 0.09 -1.71 -1.20 0.00", "O -2.61 -1.25 1.40 0.00", "O -1.93 1.41 1.93 0.00", "Hf -4.05 -0.27 0.17 0.00", "Hf -1.36 -2.62 0.15 0.00", "O 3.26 1.32 1.87 0.00", "O 2.78 3.76 -1.10 0.40"]}, "spin_on_all_atoms_by_element": {"HSE06": {"H": 0.0, "Hf": -0.02, "La": 0.03, "O": 0.99}, "DD-PBE0": {"H": 0.0, "Hf": -0.02, "La": 0.03, "O": 0.99}, "r²SCAN": {"H": 0.0, "Hf": -0.02, "La": 0.04, "O": 0.99}, "PBEsol": {"H": 0.0, "Hf": -0.01, "La": 0.04, "O": 0.98}}, "isotopes": {"¹³⁹La": {"I": "7/2", "γ/2π_MHz/T": 6.061, "Q_barn": 0.2, "natural_abundance_percent": 99.91, "tests_on_radicals": {"with pure d spin": "none", "with s-like spin": {"all_electron_a_in_HSE06_MHz": 2920, "VASP's_error_percent": {"HSE06": -8, "r²SCAN": -11, "PBEsol": -17}}, "VASP's_error_in_b_in_HSE06_percent": -2}}, "¹H": {"I": "1/2", "γ/2π_MHz/T": 42.577, "natural_abundance_percent": 99.9885, "tests_on_radicals": {"with s-like spin": {"all_electron_a_in_HSE06_MHz": 1440, "VASP's_error_percent": {"HSE06": 0, "r²SCAN": 1, "PBEsol": 0}}}}, "¹⁷O": {"I": "5/2", "γ/2π_MHz/T": -5.774, "Q_barn": -0.0256, "natural_abundance_percent": 0.038, "tests_on_radicals": {"with s-like spin": {"all_electron_a_in_HSE06_MHz": -275, "VASP's_error_percent": {"HSE06": 3, "r²SCAN": 15, "PBEsol": 6}}, "with pure p spin": {"all_electron_a_in_HSE06_MHz": -58.8, "VASP's_error_percent": {"HSE06": 5, "r²SCAN": 69, "PBEsol": 19}}, "VASP's_error_in_b_in_HSE06_percent": 2}}, "¹⁷⁷Hf": {"I": "7/2", "γ/2π_MHz/T": 1.728, "Q_barn": 3.37, "natural_abundance_percent": 18.6, "tests_on_radicals": {"with pure d spin": "none", "with s-like spin": {"all_electron_a_in_HSE06_MHz": 511, "VASP's_error_percent": {"HSE06": 10, "r²SCAN": 10, "PBEsol": 12}}, "VASP's_error_in_b_in_HSE06_percent": -7}}}, "about_the_shells": "No symmetry was imposed on the runs. The approximate point group has those of the crystal's operations that keep the nearby atoms within 0.07 Å (0.2 Å in a flexible network, if its bonds match), and the main spins and their couplings within 15%, in HSE06 or on a mesh if one was run. Spins and tensors are averaged over it, since the supercell and its k-point often have less symmetry than the defect. Where they split like nuclei by more than that, the group found is too low. A shell is the nuclei of one element that lie about as far from the defect's middle and whose principal values match within about 5% of the largest, by symmetry or by chance. Its values are their mean, and its place, neighbours and axis are those of one of them. Only the defect's own atoms, those with the most spin and the most strongly coupled are given, and none that lies nearly as close to the defect's image in the next cell. The values are for one frozen structure, whose spin can be gathered on fewer atoms than ESR finds. A real centre that hops or tunnels between like distortions shows their average, and one on another of the host's sites may differ.", "approximate_point_group": "C1", "shells": [{"nucleus": "¹³⁹La", "count": 1, "role": "the defect's own", "place_Å": "1.41 -0.18 0.19", "from_the_nearest_atom_with_the_most_spin_Å": 2.3, "neighbours": "8 O at 2.25 to 2.91 Å and 1 H at 2.87 Å", "spin_on_each_atom": {"HSE06": 0.033, "DD-PBE0": 0.034, "r²SCAN": 0.035, "PBEsol": 0.037}, "spin_in_its_sphere_in_HSE06": {"s": 0.004, "p": 0.02, "d": 0.007, "f": 0.005}, "isotropic_a_MHz": {"HSE06": 112, "DD-PBE0": 106, "r²SCAN": 117, "PBEsol": 58.4}, "axial_b_MHz": {"HSE06": 51.9, "DD-PBE0": 52.4, "r²SCAN": 54.8, "PBEsol": 56.0}, "principal_values_in_HSE06_MHz": [216, 60.6, 59.8], "axis_of_b_in_HSE06": "0.32 0.85 -0.41"}, {"nucleus": "¹H", "count": 1, "role": "the defect's own", "place_Å": "-1.41 0.18 -0.19", "from_the_nearest_atom_with_the_most_spin_Å": 3.94, "neighbours": "1 O at 0.97 Å, 2 Hf at 2.40 to 2.43 Å and 1 La at 2.87 Å", "spin_on_each_atom": {"HSE06": 0.0, "DD-PBE0": 0.0, "r²SCAN": 0.0, "PBEsol": 0.0}, "isotropic_a_MHz": {"HSE06": -0.23, "DD-PBE0": -0.23, "r²SCAN": -0.31, "PBEsol": -0.26}, "axial_b_MHz": {"HSE06": 0.88, "DD-PBE0": 0.87, "r²SCAN": 0.83, "PBEsol": 0.76}, "principal_values_in_HSE06_MHz": [1.53, -1.35, -0.86], "axis_of_b_in_HSE06": "0.90 0.42 -0.10"}, {"nucleus": "¹⁷O", "count": 1, "role": "the one with the most spin in HSE06", "place_Å": "2.13 1.86 -0.62", "neighbours": "1 O at 2.07 Å, 2 Hf at 2.09 to 2.11 Å and 1 La at 2.30 Å", "spin_on_each_atom": {"HSE06": 0.523, "DD-PBE0": 0.514, "r²SCAN": 0.485, "PBEsol": 0.429}, "spin_in_its_sphere_in_HSE06": {"s": 0.011, "p": 0.456}, "isotropic_a_MHz": {"HSE06": -60.3, "DD-PBE0": -56.0, "r²SCAN": -82.3, "PBEsol": -38.2}, "core's_part_of_a_in_HSE06_MHz": 74.3, "axial_b_MHz": {"HSE06": -86.5, "DD-PBE0": -85.1, "r²SCAN": -80.7, "PBEsol": -68.9}, "principal_values_in_HSE06_MHz": [-233, 26.7, 25.8], "axis_of_b_in_HSE06": "0.21 0.96 -0.18", "quadrupole_coupling_eQVzz/h_MHz": {"HSE06": -8.87, "DD-PBE0": -8.66, "r²SCAN": -7.86, "PBEsol": -6.48}, "η_in_HSE06": 0.39}, {"nucleus": "¹⁷O", "count": 1, "place_Å": "2.78 3.76 -1.10", "from_the_nearest_atom_with_the_most_spin_Å": 2.07, "neighbours": "1 O at 2.07 Å and 4 Hf at 2.21 to 2.29 Å", "spin_on_each_atom": {"HSE06": 0.397, "DD-PBE0": 0.396, "r²SCAN": 0.378, "PBEsol": 0.351}, "spin_in_its_sphere_in_HSE06": {"s": 0.011, "p": 0.343}, "isotropic_a_MHz": {"HSE06": -70.6, "DD-PBE0": -66.5, "r²SCAN": -84.4, "PBEsol": -46.9}, "core's_part_of_a_in_HSE06_MHz": 56.0, "axial_b_MHz": {"HSE06": -65.5, "DD-PBE0": -65.1, "r²SCAN": -62.3, "PBEsol": -55.8}, "principal_values_in_HSE06_MHz": [-202, -5.31, -4.83], "axis_of_b_in_HSE06": "0.32 0.93 -0.17", "quadrupole_coupling_eQVzz/h_MHz": {"HSE06": -6.3, "DD-PBE0": -6.26, "r²SCAN": -5.81, "PBEsol": -5.11}, "η_in_HSE06": 0.25}, {"nucleus": "¹⁷⁷Hf", "count": 1, "place_Å": "1.54 2.46 -2.53", "from_the_nearest_atom_with_the_most_spin_Å": 2.09, "neighbours": "7 O at 2.02 to 2.29 Å", "spin_on_each_atom": {"HSE06": -0.011, "DD-PBE0": -0.011, "r²SCAN": -0.01, "PBEsol": -0.007}, "spin_in_its_sphere_in_HSE06": {"s": -0.001, "d": -0.011}, "isotropic_a_MHz": {"HSE06": -25.5, "DD-PBE0": -24.2, "r²SCAN": -21.6, "PBEsol": -16.9}, "axial_b_MHz": {"HSE06": -1.0, "DD-PBE0": -0.97, "r²SCAN": -0.9, "PBEsol": -0.8}, "principal_values_in_HSE06_MHz": [-27.5, -25.2, -23.8], "axis_of_b_in_HSE06": "0.70 0.24 0.67"}, {"nucleus": "¹⁷⁷Hf", "count": 1, "place_Å": "3.98 2.43 0.21", "from_the_nearest_atom_with_the_most_spin_Å": 2.11, "neighbours": "7 O at 2.02 to 2.24 Å", "spin_on_each_atom": {"HSE06": -0.012, "DD-PBE0": -0.011, "r²SCAN": -0.011, "PBEsol": -0.008}, "spin_in_its_sphere_in_HSE06": {"s": -0.001, "d": -0.011}, "isotropic_a_MHz": {"HSE06": -25.4, "DD-PBE0": -24.1, "r²SCAN": -21.6, "PBEsol": -17.1}, "axial_b_MHz": {"HSE06": -0.94, "DD-PBE0": -0.91, "r²SCAN": -0.87, "PBEsol": -0.77}, "principal_values_in_HSE06_MHz": [-27.3, -25.3, -23.6]}, {"nucleus": "¹⁷⁷Hf", "count": 1, "place_Å": "4.24 4.77 -2.40", "from_the_nearest_atom_with_the_most_spin_Å": 4.02, "neighbours": "7 O at 2.02 to 2.26 Å", "spin_on_each_atom": {"HSE06": 0.007, "DD-PBE0": 0.007, "r²SCAN": 0.006, "PBEsol": 0.007}, "spin_in_its_sphere_in_HSE06": {"p": 0.002, "d": 0.003}, "isotropic_a_MHz": {"HSE06": 14.7, "DD-PBE0": 14.4, "r²SCAN": 11.9, "PBEsol": 8.4}, "axial_b_MHz": {"HSE06": 4.84, "DD-PBE0": 4.91, "r²SCAN": 4.84, "PBEsol": 4.99}, "principal_values_in_HSE06_MHz": [24.4, 9.99, 9.67], "axis_of_b_in_HSE06": "0.77 0.28 -0.57"}, {"nucleus": "¹⁷O", "count": 1, "place_Å": "2.12 6.39 -0.57", "from_the_nearest_atom_with_the_most_spin_Å": 4.54, "neighbours": "3 Hf at 2.03 to 2.15 Å", "spin_on_each_atom": {"HSE06": 0.02, "DD-PBE0": 0.022, "r²SCAN": 0.031, "PBEsol": 0.042}, "spin_in_its_sphere_in_HSE06": {"s": 0.001, "p": 0.018}, "isotropic_a_MHz": {"HSE06": -3.14, "DD-PBE0": -3.03, "r²SCAN": -4.94, "PBEsol": -2.48}, "core's_part_of_a_in_HSE06_MHz": 3.02, "axial_b_MHz": {"HSE06": -3.67, "DD-PBE0": -3.91, "r²SCAN": -5.33, "PBEsol": -6.68}, "principal_values_in_HSE06_MHz": [-10.5, 0.58, 0.47], "axis_of_b_in_HSE06": "-0.41 0.82 0.40", "quadrupole_coupling_eQVzz/h_MHz": {"HSE06": 1.55, "DD-PBE0": 1.48, "r²SCAN": 1.27, "PBEsol": 1.05}, "η_in_HSE06": 0.68}], "agreement_between_methods": {"about": "Each is against HSE06. The overlap is 1 − Σ|s − s′|/Σ(|s| + |s′|) over all atoms, and is 1 where their spins are the same. The counts and the mean are over the shells above that have a principal value of 5 MHz or more in HSE06, and the mean is of the changes' sizes, in the principal value whose axis lies nearest to that of HSE06's largest. DD-PBE0 has nearly HSE06's share of exact exchange in this host, so their agreement is little test.", "DD-PBE0": {"overlap_of_the_atoms'_spins": 0.99, "shells_with_the_same_sign_of_a": "7 of 7", "same_strongest_shell": true, "mean_change_in_the_largest_principal_value_percent": 3}, "r²SCAN": {"overlap_of_the_atoms'_spins": 0.94, "shells_with_the_same_sign_of_a": "7 of 7", "same_strongest_shell": true, "mean_change_in_the_largest_principal_value_percent": 15}, "PBEsol": {"overlap_of_the_atoms'_spins": 0.87, "shells_with_the_same_sign_of_a": "7 of 7", "same_strongest_shell": true, "mean_change_in_the_largest_principal_value_percent": 30}}, "host_crystal": {"space_group": "Pca2_1", "primitive_cell_Å": ["0.0000 5.0301 0.0000", "0.0000 0.0000 5.0588", "5.2461 0.0000 0.0000"], "supercell_matrix": [[-2, 1, -1], [1, -2, -1], [-1, -2, 1]], "nearest_image_Å": 12.4}, "run_times": ["a rough start in PBEsol or PBEsol+U, an HSE06 relaxation, and the couplings in HSE06 and then in the three other methods, in VASP (145 atoms): 20,188 s on 16 vCPUs (AMD EPYC)."]}